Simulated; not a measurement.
{"series": "Mg through sheets with O in place of one chalcogen of the upper face", "what_changes": "the sheet", "about": "These values are gathered from the members' own records, and the series may have further members that aren't given here. A pair of members is compared in the methods that have both. The methods disagree on it if two put it in opposite orders, each by more than any stated margin, and it's otherwise too close to tell if one is within that margin. Signs are counted likewise. A percentage is null where the mean size is within the margin. Agreement between methods doesn't show that they're right.", "quantities": [{"quantity": "the barrier for one neutral atom to pass through, from where it lands on the upper face (0 where it falls into the opening; a low one can hide a deep trap, as it leaves out the energy to get away), in eV", "methods_and_checks": ["Plane-wave PAW DFT in our DFT code, on a neutral, free-standing sheet. r²SCAN+rVV10 (in TaS₂ and NbS₂, rev-vdW-DF2) relaxed the minima and paths, which the learned potential PET-MAD-S 1.6 proposed, and the other functionals are single points at its structures. The barriers are unchecked, as we found no measured one for a metal's passage through a known opening. Against related measurements, mostly on supported sheets or bulk crystals, r²SCAN+rVV10 missed two of our marks. Taking a top under the free atom's energy plus 0.3 eV as passable, it gave 4 of 5 reported outcomes (3 of them inferred with DFT's help), but not the only one that was blocked, Au at bilayer silica. For K on graphene it gave a binding 46% (0.46 eV) stronger, and a height just over 7% lower, than those on graphite, against marks of 25% and 7%. It met our marks on 6 bond lengths in graphene's holes (1.2% off on average; 4 are EXAFS fits of N-doped carbon powders) and on adatoms' sites and magnetism (5 of 6 right, but not Co's site). The search can miss a lower path or minimum. A second one, with other random starts and twice the effort, moved 5 of 58 random cases' barriers by over 0.1 eV: one down by 0.4 eV (53%), and four up by 8 to 14%. Another learned potential led DFT to a barrier over 0.1 eV lower in 2 of 27 (by 4 to 5%), and to such a deeper minimum in 1 of 28 (by 7% of its binding). Cells about twice as large moved 10 barriers by 0.05 eV on average (1.5% of their mean, but 45% of the smallest), and their binding energies by up to 7%, though the cases that depend most on the k-mesh weren't among them. In 4 cases VASP, on the same structures, differed by up to 0.02 eV in the barrier (at most 8%) and up to 0.13 eV in the binding energy (29% of that one)."], "members": [{"member": "monolayer 1H-MoSe₂", "r²SCAN+rVV10": 3.82, "HSE06+rVV10": 3.65, "rev-vdW-DF2": 4.29, "RPBE": 4.02}, {"member": "monolayer 1H-MoTe₂", "r²SCAN+rVV10": 2.69, "HSE06+rVV10": 2.47, "rev-vdW-DF2": 3.05, "RPBE": 2.88}, {"member": "monolayer 1H-TaS₂", "rev-vdW-DF2": 3.73, "r²SCAN+rVV10": 3.81, "RPBE": 3.4}, {"member": "monolayer 1H-WSe₂", "r²SCAN+rVV10": 4.42, "HSE06+rVV10": 4.63, "rev-vdW-DF2": 4.67, "RPBE": 4.54}], "agreement": {"margin": 0.1, "all methods": {"on_each_member's_sign": {"agree": 4, "disagree": 0}, "on_each_pair's_order": {"agree": 5, "disagree": 0, "too_close_to_tell": 1}}, "rev-vdW-DF2 against r²SCAN+rVV10": {"on_each_member's_sign": {"agree": 4, "disagree": 0}, "on_each_pair's_order": {"agree": 5, "disagree": 0, "too_close_to_tell": 1}, "mean_difference": 0.25, "mean_absolute_difference_as_percent_of_the_mean_size": 7.9, "mean_absolute_difference_in_changes_between_members_as_percent_of_their_mean_size": 33.8}, "RPBE against r²SCAN+rVV10": {"on_each_member's_sign": {"agree": 4, "disagree": 0}, "on_each_pair's_order": {"agree": 5, "disagree": 0, "too_close_to_tell": 1}, "mean_difference": 0.025, "mean_absolute_difference_as_percent_of_the_mean_size": 6.2, "mean_absolute_difference_in_changes_between_members_as_percent_of_their_mean_size": 36.5}, "HSE06+rVV10 against r²SCAN+rVV10": {"on_each_member's_sign": {"agree": 3, "disagree": 0}, "on_each_pair's_order": {"agree": 3, "disagree": 0}, "mean_difference": -0.06, "mean_absolute_difference_as_percent_of_the_mean_size": 5.5, "mean_absolute_difference_in_changes_between_members_as_percent_of_their_mean_size": 24.9}}}, {"quantity": "the atom's binding energy in the deepest minimum that was found at the opening with the sheet's atoms in their places, from the free atom (positive where it binds), in eV", "methods_and_checks": ["Plane-wave PAW DFT in our DFT code, on a neutral, free-standing sheet. r²SCAN+rVV10 (in TaS₂ and NbS₂, rev-vdW-DF2) relaxed the minima and paths, which the learned potential PET-MAD-S 1.6 proposed, and the other functionals are single points at its structures. The barriers are unchecked, as we found no measured one for a metal's passage through a known opening. Against related measurements, mostly on supported sheets or bulk crystals, r²SCAN+rVV10 missed two of our marks. Taking a top under the free atom's energy plus 0.3 eV as passable, it gave 4 of 5 reported outcomes (3 of them inferred with DFT's help), but not the only one that was blocked, Au at bilayer silica. For K on graphene it gave a binding 46% (0.46 eV) stronger, and a height just over 7% lower, than those on graphite, against marks of 25% and 7%. It met our marks on 6 bond lengths in graphene's holes (1.2% off on average; 4 are EXAFS fits of N-doped carbon powders) and on adatoms' sites and magnetism (5 of 6 right, but not Co's site). The search can miss a lower path or minimum. A second one, with other random starts and twice the effort, moved 5 of 58 random cases' barriers by over 0.1 eV: one down by 0.4 eV (53%), and four up by 8 to 14%. Another learned potential led DFT to a barrier over 0.1 eV lower in 2 of 27 (by 4 to 5%), and to such a deeper minimum in 1 of 28 (by 7% of its binding). Cells about twice as large moved 10 barriers by 0.05 eV on average (1.5% of their mean, but 45% of the smallest), and their binding energies by up to 7%, though the cases that depend most on the k-mesh weren't among them. In 4 cases VASP, on the same structures, differed by up to 0.02 eV in the barrier (at most 8%) and up to 0.13 eV in the binding energy (29% of that one)."], "members": [{"member": "monolayer 1H-MoSe₂", "r²SCAN+rVV10": 1.21, "HSE06+rVV10": 1.11, "rev-vdW-DF2": 1.03, "RPBE": 0.56}, {"member": "monolayer 1H-MoTe₂", "r²SCAN+rVV10": 1.32, "HSE06+rVV10": 1.3, "rev-vdW-DF2": 1.12, "RPBE": 0.69}, {"member": "monolayer 1H-TaS₂", "rev-vdW-DF2": 2.85, "r²SCAN+rVV10": 3.19, "RPBE": 2.4}, {"member": "monolayer 1H-WSe₂", "r²SCAN+rVV10": 0.9, "HSE06+rVV10": 0.87, "rev-vdW-DF2": 0.79, "RPBE": 0.32}], "agreement": {"margin": 0.1, "all methods": {"on_each_member's_sign": {"agree": 4, "disagree": 0}, "on_each_pair's_order": {"agree": 5, "disagree": 0, "too_close_to_tell": 1}}, "rev-vdW-DF2 against r²SCAN+rVV10": {"on_each_member's_sign": {"agree": 4, "disagree": 0}, "on_each_pair's_order": {"agree": 5, "disagree": 0, "too_close_to_tell": 1}, "mean_difference": -0.207, "mean_absolute_difference_as_percent_of_the_mean_size": 12.5, "mean_absolute_difference_in_changes_between_members_as_percent_of_their_mean_size": 10.2}, "RPBE against r²SCAN+rVV10": {"on_each_member's_sign": {"agree": 4, "disagree": 0}, "on_each_pair's_order": {"agree": 6, "disagree": 0}, "mean_difference": -0.663, "mean_absolute_difference_as_percent_of_the_mean_size": 40.0, "mean_absolute_difference_in_changes_between_members_as_percent_of_their_mean_size": 9.3}, "HSE06+rVV10 against r²SCAN+rVV10": {"on_each_member's_sign": {"agree": 3, "disagree": 0}, "on_each_pair's_order": {"agree": 3, "disagree": 0}, "mean_difference": -0.05, "mean_absolute_difference_as_percent_of_the_mean_size": 4.4, "mean_absolute_difference_in_changes_between_members_as_percent_of_their_mean_size": 19.0}}}]}